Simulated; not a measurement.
{"material": "amorphous Zn₆₁Ga₂₂In₁₇ oxide", "family": "amorphous oxide semiconductors", "design": {"base": "Zn", "second": "In", "second_percent": 17, "third": "Ga", "third_percent": 22, "fourth": null, "fourth_percent": 0}, "nominal_atomic_percent": {"Ga": 10.02, "In": 7.74, "O": 54.44, "Zn": 27.79}, "method": "One cell of this glass, which learned potentials quenched from the melt and DFT then relaxed. One cell's values scatter about the glass's. Springs kept the hot anions from pairing. So fast a quench leaves more disorder than a real glass has, and the composition may really crystallise or unmix. VASP then calculated the cells in r²SCAN+rVV10 at one k-point, without spin. A cell counts as relaxed if no force is over 0.15 eV/Å. A learned potential proposes how the ions follow a strain or a field, and directions in which it slides are pinned. That can leave one cell's modulus a fifth too high. The moduli are Voigt's averages, an upper bound. Neighbours are counted within 1.32 times the cation's usual distance to its three nearest anions, and their means are over the cations. The mean bond length averages each kind of bond's median. The formation energy is from the elements' crystals and molecules, whose runs had their own cutoff and k-meshes, with no correction. The electrons' responses are plain r²SCAN's. ε∞ is from our DFT code, by perturbation theory on a 3×3×3 mesh, with the cells as VASP had relaxed them. The ions' part of κ is VASP's, with Born charges from a finite field at one k-point. The spectrum is VASP's, of independent electrons on a 3×3×3 mesh, with the empty bands raised by HSE06's shift. Tauc's line is fitted where α is 30,000 to 200,000 per cm, and no gap is given where it ends well below the cells' lowest transitions. The index is at 633 nm, from our DFT code's ε∞, with that spectrum's dispersion.", "check_against_measurements": {"summary": "Against measurements on dense films and bulk glasses of oxides and oxynitrides, this method's mean error, and its root-mean-square error in a change, were: density 1% low and 5% (45 cases); Young's modulus 18% low and 21% (29 cases); index 1% high and 3% (34 cases); dielectric constant κ 3% low and 37% (76 cases); Tauc gap 13% low and 23% (31 cases, and 1 with no value). Over amorphous materials of all sorts, they were 1% high and 2% for 50 bond lengths, and 1% high and 13% for 53 coordination numbers. No formation energy or thermal conductivity was compared. Those cases had ε∞ from VASP's finite field at one k-point, so the index and κ with our DFT code's ε∞ haven't been compared with measurements.", "properties": {"density": {"bar": "met", "least_change_taken_as_resolved": "12%"}, "Young's modulus": {"bar": "missed, with an error in a change of 21% (23% among films), against a bar of 11% and 64% for predicting no change", "least_change_taken_as_resolved": "26%"}, "refractive index": {"bar": "missed, with an error in a change of 4.1% among films, against a bar of 3.5% and 19% for predicting no change", "least_change_taken_as_resolved": "7%"}, "dielectric constant κ": {"bar": "missed, with an error in a change of 37% (45% among films), against a bar of 15% and 90% for predicting no change", "least_change_taken_as_resolved": "57%"}, "mean bond length": {"bar": "missed, with an error in a change of 2.7% among films, against a bar of 2% and 22% for predicting no change", "least_change_taken_as_resolved": "4%"}, "mean coordination number": {"bar": "missed, with an error in a change of 13% (15% among films), against a bar of 10% and 69% for predicting no change", "least_change_taken_as_resolved": "17%"}}}, "atoms_in_the_cell": {"Ga": 10, "In": 8, "O": 55, "Zn": 28}, "density_g_per_cm3": 5.931, "youngs_modulus_gpa": 101.483, "mean_coordination": 4.63, "mean_bond_length_angstrom": 2.019, "formation_energy_ev_per_atom": -1.695, "static_dielectric_constant": 13.082, "refractive_index": 2.129, "bulk_modulus_gpa": 101.708, "shear_modulus_gpa": 38.046, "electronic_dielectric_constant": 4.276, "hse06_gap_between_levels_at_gamma_ev": 2.353, "failures": [], "structure_from_the_learned_potential": {"cubic_cell_side_angstrom": 10.697, "positions_angstrom": {"Ga": [[3.212, 4.511, 10.014], [8.661, 9.021, 4.356], [5.644, 9.6, 4.58], [0.644, 6.402, 4.589], [3.896, 2.882, 2.164], [0.884, 7.032, 10.406], [5.062, 3.972, 7.02], [7.51, 9.904, 1.434], [1.79, 1.276, 4.03], [4.923, 9.176, 10.165]], "In": [[10.052, 7.254, 7.235], [6.658, 4.275, 0.561], [0.737, 4.156, 2.298], [4.049, 10.11, 2.131], [7.969, 7.121, 9.921], [3.689, 6.657, 4.159], [2.297, 2.492, 7.76], [10.515, 0.371, 6.533]], "O": [[10.22, 6.679, 9.242], [1.394, 2.87, 5.934], [4.914, 5.197, 10.471], [4.409, 10.323, 5.811], [6.083, 5.57, 7.332], [8.179, 4.898, 9.729], [0.959, 5.976, 6.398], [0.362, 2.205, 3.322], [6.706, 3.085, 7.582], [6.827, 6.066, 4.361], [9.008, 1.108, 9.834], [4.69, 8.504, 3.461], [1.894, 7.796, 4.467], [9.752, 9.474, 7.643], [2.508, 6.246, 10.242], [8.672, 9.027, 0.223], [0.167, 2.87, 0.555], [8.32, 3.709, 1.769], [4.144, 7.353, 6.096], [2.123, 10.604, 2.769], [1.457, 10.662, 5.348], [4.709, 6.007, 2.505], [1.133, 0.768, 8.384], [7.408, 6.403, 1.176], [4.226, 2.21, 6.881], [9.134, 5.174, 6.601], [0.047, 5.789, 0.942], [5.871, 10.203, 0.695], [0.574, 3.752, 8.587], [7.01, 8.776, 5.527], [3.556, 4.868, 8.066], [2.041, 8.366, 7.702], [0.773, 8.938, 10.422], [9.692, 7.62, 5.09], [9.486, 2.127, 6.996], [2.664, 3.915, 1.258], [5.628, 3.366, 2.343], [6.343, 2.34, 10.459], [4.067, 10.509, 9.15], [7.438, 8.829, 2.935], [10.1, 9.553, 3.005], [6.623, 2.541, 4.77], [8.224, 0.834, 2.039], [3.3, 2.358, 3.866], [6.913, 0.346, 7.581], [10.045, 5.393, 3.592], [3.137, 2.678, 9.639], [7.994, 7.51, 7.856], [3.595, 1.33, 1.153], [1.967, 5.239, 3.756], [5.885, 7.841, 9.471], [3.638, 8.602, 0.656], [4.443, 4.567, 5.301], [5.508, 0.409, 3.459], [8.948, 0.082, 5.022]], "Zn": [[7.293, 1.714, 8.951], [10.627, 3.979, 6.669], [10.172, 4.693, 9.924], [4.807, 1.611, 4.997], [8.606, 5.77, 4.882], [2.918, 9.058, 6.107], [7.694, 1.896, 6.242], [2.67, 6.515, 7.282], [3.939, 6.696, 0.925], [9.022, 2.196, 0.81], [6.343, 7.151, 2.706], [9.646, 9.976, 9.476], [2.055, 9.79, 8.97], [8.979, 5.568, 1.925], [4.978, 0.409, 7.5], [5.102, 6.243, 8.81], [7.678, 9.326, 7.366], [2.661, 3.935, 5.017], [10.322, 2.109, 8.895], [4.699, 1.463, 10.239], [6.149, 7.01, 6.068], [7.775, 4.695, 7.84], [1.89, 2.087, 0.401], [6.83, 1.871, 2.92], [9.665, 0.893, 3.39], [5.954, 4.351, 4.058], [1.146, 9.332, 3.785], [10.464, 9.199, 1.26]]}}, "structure_relaxed_by_dft": {"cubic_cell_side_angstrom": 10.66, "positions_angstrom": {"Ga": [[3.189, 4.473, 9.973], [8.627, 9.013, 4.351], [5.613, 9.553, 4.566], [0.653, 6.386, 4.569], [3.869, 2.888, 2.149], [0.905, 7.053, 10.356], [5.06, 3.943, 6.978], [7.468, 9.87, 1.409], [1.769, 1.298, 4.063], [4.88, 9.126, 10.122]], "In": [[10.039, 7.241, 7.208], [6.645, 4.272, 0.565], [0.718, 4.148, 2.285], [4.0, 10.068, 2.127], [7.94, 7.087, 9.858], [3.712, 6.609, 4.175], [2.302, 2.495, 7.73], [10.476, 0.391, 6.538]], "O": [[10.171, 6.689, 9.218], [1.385, 2.822, 5.893], [4.899, 5.157, 10.426], [4.364, 10.27, 5.786], [6.079, 5.527, 7.326], [8.169, 4.862, 9.696], [0.963, 5.932, 6.375], [0.35, 2.232, 3.312], [6.687, 3.038, 7.531], [6.795, 6.063, 4.344], [8.991, 1.085, 9.805], [4.667, 8.451, 3.435], [1.923, 7.774, 4.47], [9.72, 9.432, 7.607], [2.515, 6.235, 10.149], [8.632, 8.977, 0.206], [0.157, 2.865, 0.53], [8.315, 3.723, 1.774], [4.149, 7.319, 6.122], [2.092, 10.59, 2.775], [1.441, 10.614, 5.36], [4.694, 5.949, 2.498], [1.126, 0.779, 8.366], [7.368, 6.39, 1.151], [4.206, 2.187, 6.836], [9.108, 5.164, 6.571], [0.074, 5.817, 0.952], [5.819, 10.179, 0.68], [0.609, 3.766, 8.558], [6.997, 8.759, 5.513], [3.527, 4.8, 8.017], [1.969, 8.309, 7.691], [0.768, 8.96, 10.411], [9.685, 7.611, 5.074], [9.454, 2.144, 7.004], [2.634, 3.92, 1.234], [5.614, 3.347, 2.312], [6.352, 2.333, 10.429], [4.027, 10.462, 9.111], [7.412, 8.797, 2.915], [10.059, 9.536, 3.027], [6.608, 2.531, 4.734], [8.2, 0.829, 2.023], [3.291, 2.366, 3.854], [6.873, 0.328, 7.565], [10.01, 5.384, 3.571], [3.139, 2.632, 9.606], [7.957, 7.463, 7.794], [3.569, 1.314, 1.152], [1.968, 5.223, 3.733], [5.863, 7.802, 9.426], [3.594, 8.553, 0.663], [4.432, 4.569, 5.269], [5.476, 0.396, 3.436], [8.894, 0.138, 5.028]], "Zn": [[7.291, 1.702, 8.907], [10.593, 3.967, 6.635], [10.162, 4.694, 9.908], [4.792, 1.602, 4.97], [8.571, 5.764, 4.858], [2.882, 8.995, 6.091], [7.69, 1.847, 6.182], [2.658, 6.47, 7.279], [3.92, 6.642, 0.921], [8.969, 2.198, 0.796], [6.307, 7.137, 2.681], [9.662, 9.932, 9.446], [2.057, 9.77, 8.935], [8.95, 5.602, 1.916], [4.943, 0.395, 7.466], [5.059, 6.212, 8.767], [7.652, 9.293, 7.363], [2.649, 3.931, 5.007], [10.294, 2.135, 8.902], [4.711, 1.442, 10.227], [6.183, 6.997, 6.106], [7.773, 4.63, 7.807], [1.875, 2.054, 0.391], [6.787, 1.848, 2.886], [9.619, 0.928, 3.382], [5.95, 4.34, 4.016], [1.144, 9.303, 3.794], [10.37, 9.151, 1.279]]}}, "run_times": ["r²SCAN response to a field in our DFT code, 4 runs (101 atoms): 27 to 34 s each on one H100."]}